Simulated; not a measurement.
{"formula": "Ho3SbO3", "space_group": "C2/m", "property": "large polarons", "method": {"name": "r²SCAN, by Fröhlich's model and Feynman's solution of it, from the band masses, the Born charges and the vibrations at Γ", "program": "our DFT code", "known_error": "In our tests on six simple semiconductors and halides, the electrons' coupling lay within 20% of the value that follows from measurements in five (listed by Devreese, arXiv:cond-mat/0004497) and was half of it in CuCl (whose measured phonon we took from memory), and holes, edges of d or f bands and compounds of Pb, Bi or Po weren't tested; none of those tests used our PAW files with 4f in the core."}, "notes": ["Spin–orbit coupling is left out. Where an edge is made of the levels of Sb, other than s levels, it can change that carrier's mass severalfold, and the other values change with the mass.", "With 4f held in the core, the band edges are those of the other electrons, and the real crystal may have a 4f level between them.", "Masses are in electron masses, at the polar phonons' energy from each band edge, and α is the Fröhlich coupling. The model leaves out short-range forces, which can trap a carrier whatever its α.", "Here k is in the reciprocal vectors of the cell that is given.", "The remaining notes are on the crystal's structure and ground state.", "Ho is calculated as trivalent, with its 4f electrons held in the core, so their moment and levels are left out. Its PAW file is pslibrary's, regenerated with an added f projector that was set by agreement with VASP.", "The ground state's values with spin–orbit coupling are our DFT code's without it, plus the changes that VASP finds in r²SCAN, since our DFT code can't add it with our PAW files that hold 4f electrons in the core."], "caution": "Some of these results are doubtful; see the notes after them.", "values": {"electron_frohlich_coupling": null, "electron_polaron_binding_meV": null, "electron_polaron_mass_m_e": null, "hole_frohlich_coupling": 1.44, "hole_polaron_binding_meV": 63, "hole_polaron_mass_m_e": 0.5, "mean_longitudinal_polar_phonon_meV": 42}, "structure": {"cell": {"a": 12.964, "b": 3.83, "c": 11.606, "beta": 118.51}, "sites": [["Ho", "4i", 0.1205, 0, 0.4414], ["Ho", "4i", 0.129, 0, 0.9005], ["Ho", "4i", 0.344, 0, 0.7934], ["Sb", "4i", 0.3806, 0, 0.3189], ["O", "4i", 0.0629, 0, 0.1938], ["O", "4i", 0.3106, 0, 0.5911], ["O", "4i", 0.3374, 0, 0.9862]], "relaxed_in": "r²SCAN", "starting_structure": "a measured one from the Crystallography Open Database"}, "ground_state": {"method": "r²SCAN", "program": "our DFT code", "energy_above_hull_meV_per_atom": 37, "magnetic_order_without_4f_moments": "none"}, "notes_on_the_results": {"notes": ["ε∞ is 8.01 and ε₀ is 24.4, and 1/ε∞ − 1/ε₀, as a mean over directions, is 0.0862. The longitudinal polar modes that screen most lie between 16 and 71 meV. One mean stands for them only roughly.", "Electrons, at a point near k = (0.47, 0.42, −0.47): the conductivity mass is 2.7, and α uses ⟨√m⟩² = 3.3. Summed over the polar modes, α is 3.03, and with a mean phonon of 42 meV the length √(ħ/2mω) is 5.3 Å. The polaron is bound by 131 meV, and its mass is 6.5. With the band's anisotropy, the coupling adds to the polaron's mass, to first order, as α = 4.02 would in a round band. By direction and band, the masses run from about 1.3 to 32 or more, so one mass stands for them only roughly. So heavy a carrier, with so short a length, may really be a small polaron, which this model doesn't describe. The band is no ellipsoid, and by a rough estimate its warping could change the polaron's mass by over a fifth. None of these numbers for the electrons counts as a value, since in r²SCAN another valley at a point near k = (1, 0.34, 0), or a flat stretch of the band, lies within 0.05 eV of their edge, and the model leaves that out.", "Holes, at the zone-boundary point k = (0, 0, 0.5): the conductivity mass is 0.31, and α uses ⟨√m⟩² = 0.67. Summed over the polar modes, α is 1.44, and with a mean phonon of 43 meV the length √(ħ/2mω) is 11.5 Å. The polaron is bound by 62.6 meV, and its mass is 0.50. With the band's anisotropy, the coupling adds to the polaron's mass, to first order, as α = 2.41 would in a round band. By direction and band, the masses run from about 0.12 to 7.9 or more, so one mass stands for them only roughly.", "Each band within 0.12 eV of an edge is calculated out to 0.4 Å⁻¹ from it, and interpolated smoothly between the calculated directions. The conductivity mass is from the carriers' mean squared speed in those bands, by Boltzmann's weights. Their kT is set to two fifths of the phonons' energy, so that a parabolic band's current would be carried at that energy.", "For the coupling and the range of masses, a band is taken as a parabola in each direction, which understates α and the polaron's mass where it flattens further out. Where it doesn't reach the phonons' energy, the parabola is fitted where it comes nearest to that, and is rough. In the coupling, a split-off band counts by its Boltzmann factor at 300 K, or is left out if it's over 0.04 eV away and flat in some direction. A polaron's mass is the conductivity mass times the factor that Feynman's whole solution gives for the ellipsoid that best fits its band.", "With so narrow a calculated gap, ε∞ and a light band's mass can be far off, and the polarons' values with them.", "The remaining notes are on the crystal's structure and ground state.", "At its size, the gap in r²SCAN is typically 20 to 40% too narrow, by our tests, and can be under half the real one."]}, "run_times": {"this_property": ["Our DFT code, r²SCAN DFPT Γ-point phonons, permittivity and Born charges with their ground state (14 atoms, 108 k-points, 1,152-point k-mesh for the field's response in a reduced basis): 28 min on 16 vCPUs (Intel Xeon).", "Our DFT code, r²SCAN single point with band energies, 2 runs (14 atoms, 108 k-points): 14 s (bands at 105 k-points) and 21 s (bands at 393 k-points) on 16 vCPUs (Intel Xeon).", "Our DFT code, r²SCAN single point with band energies, 3 runs (14 atoms, 108 k-points): from 15 s (bands at 8 k-points) to 26 s (bands at 1 k-point) on 4 vCPUs (Intel Xeon), summing to 57 s.", "Together these used 7.6 vCPU-hours."]}}